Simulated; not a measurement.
{"formula": "VFe3Ir12", "space_group": "P4/mmm", "property": "Bader charges", "method": {"name": "r²SCAN, with Bader's analysis of the density", "program": "our DFT code", "known_error": "In our tests on over 100 crystals, our DFT code's and VASP's mean charges of an element differed by 0.01 e in the median, and by about 0.3 e at most, in perchlorates, where our DFT code's match a calculation with all the electrons."}, "notes": ["Sites are numbered by element in the order of the structure's list, and are given only where an element's atoms differ by 0.05 e or more.", "A Bader charge is not an oxidation state: in a salt it's usually smaller, and in an alloy it also counts how the atoms share the space.", "Our own script averages the atoms' charges, and gives any maximum of the density on a bond between two like atoms of a non-metal or metalloid to those atoms.", "Electrons between the atoms, as in an electride, count as an atom's unless the density has a maximum there.", "The values leave out spin–orbit coupling.", "The remaining notes are on the crystal's structure and ground state.", "r²SCAN puts the magnetic metals Cr, Fe and Co too low in energy beside many of their compounds, so one that has been made can seem unstable, most of all where that element is among its competing phases.", "r²SCAN can give a metal moments that are too large, or that the real one lacks, and can choose the wrong order."], "caution": "The crystal's structure or ground state is in some doubt; see the notes after the results.", "structure": {"cell": {"a": 3.804, "c": 15.263}, "sites": [["V", "1a", 0, 0, 0], ["Fe", "1b", 0, 0, 0.5], ["Fe", "2g", 0, 0, 0.2519], ["Ir", "1c", 0.5, 0.5, 0], ["Ir", "1d", 0.5, 0.5, 0.5], ["Ir", "2h", 0.5, 0.5, 0.2492], ["Ir", "4i", 0, 0.5, 0.1231], ["Ir", "4i", 0, 0.5, 0.375]], "relaxed_in": "r²SCAN", "starting_structure": "a calculated one from the Alexandria database"}, "values": {"mean_charges_e": {"V": 1.42, "Fe": 0.91, "Ir": -0.35}, "charges_of_unlike_sites_e": {"Ir1": -0.41, "Ir2": -0.31, "Ir3": -0.34, "Ir4": -0.38, "Ir5": -0.31}, "mean_basin_volumes_Å3": {"V": 8.3, "Fe": 9.0, "Ir": 15.5}}, "ground_state": {"method": "r²SCAN", "program": "our DFT code", "energy_above_hull_meV_per_atom": 20, "magnetic_order": "antiferromagnetic"}, "notes_on_the_results": {"notes": ["The remaining notes are on the crystal's structure and ground state.", "In its magnetic order, a distortion strains the crystal by up to 0.3%, which is averaged out in the structure that is given."]}, "run_times": {"this_property": ["Our DFT code, r²SCAN single point with Bader charges (32 atoms, 352 k-points, spin-polarised): 5.8 min on 16 vCPUs (Intel Xeon)."]}}